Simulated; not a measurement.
{"series": "Pt(CO)2*, on the clean faces of conductors", "what_changes": "the face", "about": "These values are gathered from the members' own records, and the series may have further members that aren't given here. A pair of members is compared in the methods that have both. The methods disagree on it if two put it in opposite orders, each by more than any stated margin, and it's otherwise too close to tell if one is within that margin. Signs are counted likewise. A percentage is null where the mean size is within the margin. Agreement between methods doesn't show that they're right.", "quantities": [{"quantity": "the energy of Pt(solid) + 2 CH4(g) + 2 H2O(g) → Pt(CO)2* + 6 H2(g), in eV", "methods_and_checks": ["Plane-wave PAW DFT. rev-vdW-DF2 made the structures and vibrations, from starts that learned potentials proposed, and r²SCAN+rVV10, optB88-vdW and RPBE are single points on those structures. optB88-vdW is close kin to rev-vdW-DF2, so their agreement shows little, and RPBE has no dispersion, so it binds large fragments too weakly. A star marks what is adsorbed. Each fragment is alone in its cell on a clean face, where a film that grows is crowded and rough. Energies are electronic, with no zero-point energy unless they say so. Against 9 binding energies of H, O and small molecules on Ru, Rh and Ir, derived from measurements, the mean absolute error was 0.33 eV (29% of the mean size) in rev-vdW-DF2, 0.49 (43%) in r²SCAN+rVV10, 0.33 (29%) in optB88-vdW and 0.29 (25%) in RPBE. In rev-vdW-DF2, all of them were too strong. RPBE's error is mostly that of NH₃ and two alkanes, which it binds too weakly or not at all. In rev-vdW-DF2, 7 differences between them of over 0.2 eV (0.61 on average) were 25% off, and 100% had the right sign. So rev-vdW-DF2 missed our pass mark (0.2 eV and 25%, with differences under 50% off and 85% right in sign). Trends between faces are barely tested. No measured case had a halogen, a precursor or a large ligand, or was on Mo or a compound. In all 26 whole reactions that were checked against tabulated enthalpies (of metal halides, carbonyls and RuO₄), all four methods put the way from the gaseous precursor to the film too far uphill, by a mean 1.6 to 1.9 eV a molecule (47% to 57% of the mean size). Their spread doesn't show this error, and how it's shared among the steps is unknown."], "members": [{"member": "Pt(111)", "rev-vdW-DF2": 2.76, "r²SCAN+rVV10": 3.05, "optB88-vdW": 2.59, "RPBE": 3.22}, {"member": "PtSi(011)", "rev-vdW-DF2": 2.99, "r²SCAN+rVV10": 3.29, "optB88-vdW": 2.83, "RPBE": 3.25}], "agreement": {"margin": 0.05, "all methods but RPBE": {"on_each_member's_sign": {"agree": 2, "disagree": 0}, "on_each_pair's_order": {"agree": 1, "disagree": 0}}, "all methods": {"on_each_member's_sign": {"agree": 2, "disagree": 0}, "on_each_pair's_order": {"agree": 0, "disagree": 0, "too_close_to_tell": 1}}, "r²SCAN+rVV10 against rev-vdW-DF2": {"on_each_member's_sign": {"agree": 2, "disagree": 0}, "on_each_pair's_order": {"agree": 1, "disagree": 0}, "mean_difference": 0.295, "mean_absolute_difference_as_percent_of_the_mean_size": 10.3, "mean_absolute_difference_in_changes_between_members_as_percent_of_their_mean_size": 4.3}, "optB88-vdW against rev-vdW-DF2": {"on_each_member's_sign": {"agree": 2, "disagree": 0}, "on_each_pair's_order": {"agree": 1, "disagree": 0}, "mean_difference": -0.165, "mean_absolute_difference_as_percent_of_the_mean_size": 5.7, "mean_absolute_difference_in_changes_between_members_as_percent_of_their_mean_size": 4.3}, "RPBE against rev-vdW-DF2": {"on_each_member's_sign": {"agree": 2, "disagree": 0}, "on_each_pair's_order": {"agree": 0, "disagree": 0, "too_close_to_tell": 1}, "mean_difference": 0.36, "mean_absolute_difference_as_percent_of_the_mean_size": 12.5, "mean_absolute_difference_in_changes_between_members_as_percent_of_their_mean_size": 87.0}}}]}